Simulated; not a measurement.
{"formula": "Rb2Ag2ZrS4", "space_group": "C222", "property": "band gap", "method": {"name": "HSE06, without phonons or spin–orbit coupling, but for the values that name the coupling", "program": "dft", "known_error": "In our tests on nine compounds of Cu with an early transition metal, HSE06 was usually too wide, by 0.3 eV on average, and in two such oxides of Ag it was within 0.25."}, "notes": ["Coordinates of k are in the reciprocal axes of the conventional cell."], "values": {"band_gap_eV": 2.96, "gap_type": "indirect", "valence_top_at": "zone-boundary point k = (0.5, 0.5, 0.5)", "conduction_bottom_at": "Γ", "least_direct_gap_eV": 3.42, "least_direct_gap_at": "Γ", "band_gap_with_spin_orbit_eV": 2.95}, "structure": {"cell": {"a": 6.033, "b": 13.347, "c": 6.016}, "sites": [["Rb", "4k", 0.25, 0.25, 0.2696], ["Ag", "2a", 0, 0, 0], ["Ag", "2c", 0.5, 0, 0.5], ["Zr", "2b", 0, 0.5, 0], ["S", "8l", 0.2298, 0.3924, 0.7709]], "relaxed_in": "r²SCAN+rVV10", "starting_structure": "a calculated one, made by putting other elements into a structure from the Materials Project or the Crystallography Open Database and relaxing it with the learned potential PET-OMat"}, "ground_state": {"method": "r²SCAN+rVV10", "program": "dft", "energy_above_hull_meV_per_atom": 17, "band_gap_eV": 2.37, "magnetic_order": "none"}, "notes_on_the_results": {"notes": ["The gap with spin–orbit coupling is HSE06's, less the 0.01 eV that the coupling takes from the gap in r²SCAN on this structure."]}, "run_times": {"this_property": ["HSE06 single point with band energies (9 atoms, 36 k-points, bands at 5 k-points): 23 s on 16 vCPUs (Intel Xeon).", "r²SCAN single point, 2 runs (9 atoms): 6 s (36 k-points) and 14 s (144 k-points) on 4 vCPUs (Intel Xeon).", "r²SCAN single point with band energies, 2 runs (9 atoms, 36 k-points): 13 s (bands at 27 k-points) and 31 s (bands at 63 k-points) on 4 vCPUs (Intel Xeon).", "r²SCAN+SOC single point with band energies (9 atoms, 36 k-points, with a search for the band edges over many further k-points): 33 s on 16 vCPUs (Intel Xeon).", "Together these used 19 vCPU-minutes.", "Of these, the runs added for a study of the band edges with spin–orbit coupling (methods run: r²SCAN, r²SCAN+SOC) used 13 vCPU-minutes.", "A calculation may also rest on runs that weren't added for it."]}}